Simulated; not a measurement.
{"film": "amorphous SiOCN with 11% H", "guest": "Sb", "method": "Plane-wave PAW DFT in our DFT code, at Γ, in fixed periodic cells with one added atom of the guest. Many starts were proposed by a learned potential, and r²SCAN found every structure here, with a cutoff of 330 eV, coarse grids and a held total spin. Energies are single points at those structures, with a free spin and the program's search for lower electronic states, in r²SCAN, r²SCAN+rVV10 and PBEsol at 570 eV, and in HSE06 and DD-PBE0 at 510 eV. (The cutoffs are smooth, and the program's warnings quote their upper ends, 10% higher.) Another method may prefer another site, spin or path than r²SCAN's. DD-PBE0 is PBE0 with 1/ε∞ of exact exchange, here 0.36. A full shell with a wide gap was tested for a magnetic state only in r²SCAN. There is no spin–orbit coupling, and no thermal or zero-point term. A cell's highest filled and lowest empty Kohn–Sham levels are given where they lie at the guest, shifted for its images, which can put them outside the gap.", "cells": "The film is modelled by 5 periodic cells, with no surface, which were chosen from 12 for a low energy and a wide gap. Each was built from chosen groups, with no dangling bond, by Wooten, Winer and Weaire's bond switching on our own rough springs, at a chosen 2.25 g/cm³, so its chemistry is assumed, and a deposited film has more defects. The learned potential PET-MAD-S 1.6 then relaxed each, with or without a brief anneal, and kept whichever of 40 or more local disturbances lowered it, and r²SCAN+rVV10 relaxed it to zero stress. This record uses 3 of them.", "check_against_measurements": "We found no measured energy of solution or charge level to check these against. Ten ions' bonds in silica, two silicate glasses and As₂Se₃ were a mean of 3.7% from those in X-ray absorption, and mostly too long, which missed our mark of 3%. The measured ions have compensating charges nearby, which these lack, and six are in a glass of another composition.", "known_errors": "Cells scatter by a median 0.14 eV, and in 10 trials another seed's first search moved the stablest energy by a mean of 0.15 eV (each about 6% of a typical one), and at worst by 0.65 eV. In cells four times as large, 9 energies at charge +1 moved by a mean of 0.02 eV (about 1%), 16 at +2 by 0.10 eV (2%), and 10 at higher charges by 0.25 eV (5%), and at worst by 0.53 eV. About a tenth of charged sites have a potential that is centred away from the guest, and can be further off. VASP's r²SCAN, at the same structures, differed from 21 energies of solution by a mean of 0.04 eV (1.5%). A search twice as hard found a site over 0.1 eV lower for 16 of 81 charges, and ended that much higher for 3. Real films have rarer and deeper sites, and other defects, than a few small cells do, and their density may differ.", "film_alone": {"atoms_in_a_cell": {"Si": 40, "O": 40, "N": 18, "C": 10, "H": 14}, "density_g_per_cm3": 2.35, "r²SCAN_permittivity_at_Γ_as_a_median_of_three_cells": {"static": 4.79, "optical": 2.75}, "gap_at_Γ_eV": {"r²SCAN": 4.75, "r²SCAN+rVV10": 4.66, "PBEsol": 4.15, "HSE06": 5.63, "DD-PBE0": 7.36}}, "definitions": "An energy of solution is that of moving one atom from its own crystal (rhombohedral Sb, relaxed in each semilocal method on a dense mesh), or from the vacuum, to the lowest site found in a cell. Any electrons go to or from the middle of that method's gap. A real contact sets another Fermi level, and each eV higher adds the charge × 1 eV, so a negative energy needn't mean that the metal dissolves. A charge is the whole cell's, and needn't be the guest's oxidation state. Its images are corrected by Kumagai and Oba's scheme. Charges from −1 to +3 were tried. A learned potential relaxed over 100 starts in a cell, in its voids and its bonds, and at each charge r²SCAN relaxed the lowest few and some others. In cell 1 r²SCAN also started from low sites found there for Tl. The guest replaces no atom, so a slow reaction with the film could end lower. A charge has values only if r²SCAN leaves no loose electron, hole or spin in the film in at least half of the cells, though the film's own bonds may take up or give a pair of electrons. A level under 0 or over the gap lies in a band. Two of the film's atoms count as bonded up to 0.33 Å over their covalent radii's sum, unless both are Si, Ge, B or P and they share two or more N, O or C neighbours. A bond is listed as broken or made only if their distance also changes by over 0.5 Å, and a metal's contacts with metals, Si or Ge aren't listed.", "stablest_charge_at_mid-gap": {"r²SCAN": "0", "r²SCAN+rVV10": "0", "PBEsol": "0", "HSE06": "0", "DD-PBE0": "0"}, "its_mean_energy_of_solution_eV": {"from_its_crystal": {"r²SCAN": 1.35, "r²SCAN+rVV10": 1.21, "PBEsol": 1.67}, "from_the_free_atom": {"r²SCAN": -1.19, "r²SCAN+rVV10": -1.58, "PBEsol": -1.43, "HSE06": -0.98, "DD-PBE0": -1.03}}, "references'_moments_μB": {"the_free_atom": 3.0}, "mean_charge_levels_over_the_valence_edge_eV": {"r²SCAN": {"+3/+2": -0.26, "+2/+1": 0.03, "+1/0": 1.24, "0/−1": 3.2}, "r²SCAN+rVV10": {"+3/+2": -0.27, "+2/+1": 0.05, "+1/0": 1.24, "0/−1": 3.17}, "PBEsol": {"+3/+2": -0.29, "+2/+1": -0.13, "+1/0": 1.33, "0/−1": 2.76}, "HSE06": {"+3/+2": 0.39, "+2/+1": 0.66, "+1/0": 1.93, "0/−1": 3.89}, "DD-PBE0": {"+3/+2": 1.23, "+2/+1": 1.64, "+1/0": 2.83, "0/−1": 4.91}}, "methods_agree_on": {"the_stablest_charge": true, "the_sign_from_its_crystal": true, "the_sign_from_the_free_atom": true}, "by_charge": {"−1": {"mean_from_its_crystal_eV": {"r²SCAN": 2.18, "r²SCAN+rVV10": 2.06, "PBEsol": 2.35}, "mean_from_the_free_atom_eV": {"r²SCAN": -0.36, "r²SCAN+rVV10": -0.73, "PBEsol": -0.75, "HSE06": 0.09, "DD-PBE0": 0.2}, "r²SCAN_lowest_sites": {"cell 1": {"from_its_crystal_eV": 2.58, "charge_correction_in_that_eV": 0.39, "film's_bonds_changed": {"broken": {"Si–C": 1}}, "neighbours_Å": "C 2.22, Si 2.43", "guest's_Bader_charge_e": -0.06, "cell's_moment_μB": 0, "highest_filled_level": {"over_the_film's_valence_edge_eV": 3.96, "share_on_the_guest": 0.62}, "atoms_within_3.6_Å_of_the_guest_xyz": "C -1.55 0.48 -1.52; Si 0.02 2.31 0.75; H -1.87 -0.49 -1.88; H -2.39 0.92 -1.00; O 0.42 -1.20 -2.86; H -2.65 -1.49 1.01; N 1.50 2.50 1.63; H 2.35 2.17 1.18; Si -1.10 1.48 -2.96; O -1.00 2.77 2.01"}, "cell 2": {"from_its_crystal_eV": 2.94, "charge_correction_in_that_eV": 0.38, "film's_bonds_changed": {"broken": {"N–H": 1}}, "neighbours_Å": "H 1.72, N 2.19", "guest's_Bader_charge_e": 0.34, "cell's_moment_μB": 0, "highest_filled_level": {"over_the_film's_valence_edge_eV": 3.5, "share_on_the_guest": 0.47}, "atoms_within_3.6_Å_of_the_guest_xyz": "H 0.40 1.53 0.66; N 1.93 -0.27 -1.00; H 0.83 -0.84 2.25; H -0.43 -2.66 0.90; H -2.01 1.52 -1.69; Si 1.79 -0.46 -2.67; O 2.99 1.16 0.97; Si 3.27 0.65 -0.53; O -1.31 -0.35 -3.15; N 0.92 -0.95 3.28"}, "cell 3": {"from_its_crystal_eV": 1.02, "charge_correction_in_that_eV": 0.36, "film's_bonds_changed": {"broken": {"Si–C": 1}}, "neighbours_Å": "C 2.21, Si 2.50, Si 2.80", "guest's_Bader_charge_e": 0.12, "cell's_moment_μB": 0, "highest_filled_level": {"over_the_film's_valence_edge_eV": 2.82, "share_on_the_guest": 0.54}, "atoms_within_3.6_Å_of_the_guest_xyz": "C 0.72 0.91 1.88; Si 2.15 0.40 -1.22; H 0.53 0.10 2.58; H 1.80 0.93 1.77; Si -2.23 1.61 -0.52; O -1.30 2.73 0.32; O -2.99 0.66 0.65; O 2.15 -0.80 -2.35; O 3.45 0.38 -0.19; N -2.83 0.90 -2.03; O -1.67 -1.25 2.93"}}}, "0": {"mean_from_its_crystal_eV": {"r²SCAN": 1.35, "r²SCAN+rVV10": 1.21, "PBEsol": 1.67}, "mean_from_the_free_atom_eV": {"r²SCAN": -1.19, "r²SCAN+rVV10": -1.58, "PBEsol": -1.43, "HSE06": -0.98, "DD-PBE0": -1.03}, "r²SCAN_lowest_sites": {"cell 1": {"from_its_crystal_eV": 1.66, "film's_bonds_changed": {"broken": {"Si–C": 1}}, "neighbours_Å": "C 2.16, Si 2.52", "guest's_Bader_charge_e": 0.42, "cell's_moment_μB": 1.0, "guest's_Hirshfeld_moment_μB": 0.78, "highest_filled_level": {"over_the_film's_valence_edge_eV": 1.31, "share_on_the_guest": 0.68}, "lowest_empty_level": {"over_the_film's_valence_edge_eV": 3.02, "share_on_the_guest": 0.65}, "atoms_within_3.6_Å_of_the_guest_xyz": "C -1.53 0.49 -1.45; Si 0.07 2.39 0.79; H -1.92 -0.46 -1.81; H -2.33 0.99 -0.91; O 0.48 -1.19 -2.76; H -2.64 -1.62 1.04; N 1.53 2.49 1.66; Si -1.08 1.49 -2.93; H 2.39 2.17 1.24; O -1.03 2.65 2.00"}, "cell 2": {"from_its_crystal_eV": 2.02, "film's_bonds_changed": {"broken": {"C–H": 1}}, "neighbours_Å": "H 1.73, C 2.20", "guest's_Bader_charge_e": 0.78, "cell's_moment_μB": 1.0, "guest's_Hirshfeld_moment_μB": 0.79, "highest_filled_level": {"over_the_film's_valence_edge_eV": 1.39, "share_on_the_guest": 0.64}, "lowest_empty_level": {"over_the_film's_valence_edge_eV": 3.17, "share_on_the_guest": 0.62}, "atoms_within_3.6_Å_of_the_guest_xyz": "H -0.07 -1.63 0.56; C -1.60 -0.26 -1.48; H -2.05 0.72 -1.61; O -0.01 -2.16 -2.27; H 2.42 -2.04 0.36; O -2.19 2.06 1.28; Si -0.88 -0.96 -3.02; Si -2.96 -1.43 -1.02"}, "cell 3": {"from_its_crystal_eV": 0.38, "film's_bonds_changed": {"broken": {"Si–C": 1}}, "neighbours_Å": "C 2.18, Si 2.54", "guest's_Bader_charge_e": 0.46, "cell's_moment_μB": 1.0, "guest's_Hirshfeld_moment_μB": 0.77, "highest_filled_level": {"over_the_film's_valence_edge_eV": 1.36, "share_on_the_guest": 0.68}, "lowest_empty_level": {"over_the_film's_valence_edge_eV": 3.07, "share_on_the_guest": 0.64}, "atoms_within_3.6_Å_of_the_guest_xyz": "C 0.91 1.68 1.05; Si 1.80 0.39 -1.75; H 1.81 1.28 1.52; H 1.24 2.37 0.26; O -1.73 2.58 -0.40; O 3.13 0.32 -0.80; O -2.06 -1.23 2.38; O 1.67 -0.78 -2.87; O -3.37 0.64 0.01; Si -2.91 1.71 -1.13; Si 0.08 2.73 2.30"}}}, "+1": {"mean_from_its_crystal_eV": {"r²SCAN": 2.48, "r²SCAN+rVV10": 2.3, "PBEsol": 2.42}, "mean_from_the_free_atom_eV": {"r²SCAN": -0.06, "r²SCAN+rVV10": -0.49, "PBEsol": -0.68, "HSE06": -0.09, "DD-PBE0": -0.18}, "r²SCAN_lowest_sites": {"cell 1": {"from_its_crystal_eV": 3.04, "charge_correction_in_that_eV": 0.32, "film's_bonds_changed": {"broken": {"Si–C": 1}}, "neighbours_Å": "C 2.12, O 2.49, Si 2.58", "guest's_Bader_charge_e": 0.87, "cell's_moment_μB": 0, "lowest_empty_level": {"over_the_film's_valence_edge_eV": 1.66, "share_on_the_guest": 0.56}, "atoms_within_3.6_Å_of_the_guest_xyz": "C 1.92 0.10 0.90; O -0.69 2.34 0.50; Si 0.98 0.95 -2.19; H 2.68 -0.15 0.15; H 1.97 -0.59 1.75; H -0.61 -2.31 1.91; H -1.65 -1.02 2.51; N -2.50 1.10 -1.64; O -1.87 -2.49 -0.79; Si 2.18 1.77 1.60; C 0.15 2.58 -2.11; Si 0.36 3.33 -0.39; O 0.69 -0.19 -3.33; C -1.65 -2.06 2.17; Si -2.69 -2.21 0.60; O -3.46 -0.79 0.26; O 1.08 1.98 2.80"}, "cell 2": {"from_its_crystal_eV": 2.87, "charge_correction_in_that_eV": 0.32, "film's_bonds_changed": {"broken": {"N–H": 1}}, "neighbours_Å": "H 1.71, N 2.07, N 2.38", "guest's_Bader_charge_e": 1.5, "cell's_moment_μB": 0, "lowest_empty_level": {"over_the_film's_valence_edge_eV": 2.2, "share_on_the_guest": 0.5}, "atoms_within_3.6_Å_of_the_guest_xyz": "H 1.58 -0.65 0.06; N -0.87 -1.88 -0.12; N 0.71 0.62 2.19; H 1.57 1.13 1.95; H 0.98 1.97 -1.74; O 0.21 -2.00 2.17; N 1.79 1.42 -2.00; H 2.09 -1.24 -1.88; Si -1.88 -2.13 -1.49; Si -0.24 -3.05 1.02; Si 1.14 -0.98 2.93; N -1.14 -1.28 -2.86"}, "cell 3": {"from_its_crystal_eV": 1.55, "charge_correction_in_that_eV": 0.31, "film's_bonds_changed": {"broken": {"Si–C": 1}}, "neighbours_Å": "C 2.13, O 2.32, Si 2.64", "guest's_Bader_charge_e": 0.94, "cell's_moment_μB": 0, "lowest_empty_level": {"over_the_film's_valence_edge_eV": 1.75, "share_on_the_guest": 0.56}, "atoms_within_3.6_Å_of_the_guest_xyz": "C 1.27 1.19 1.23; O -1.42 1.78 -0.44; H 1.88 0.46 1.76; Si 1.97 -0.05 -1.76; H 1.93 1.77 0.59; Si -2.77 1.09 -1.18; O -3.25 0.06 -0.04; Si 0.37 2.26 2.42; O 3.25 -0.16 -0.73; O -1.17 2.57 2.00; O 1.74 -1.35 -2.68; O -1.83 -1.76 2.37"}}}, "+2": {"mean_from_its_crystal_eV": {"r²SCAN": 4.83, "r²SCAN+rVV10": 4.58, "PBEsol": 4.63}, "mean_from_the_free_atom_eV": {"r²SCAN": 2.29, "r²SCAN+rVV10": 1.79, "PBEsol": 1.53, "HSE06": 2.07, "DD-PBE0": 1.86}, "r²SCAN_lowest_sites": {"cell 1": {"from_its_crystal_eV": 5.22, "charge_correction_in_that_eV": 1.26, "film's_bonds_changed": "none", "neighbours_Å": "O 2.22, O 2.29, N 2.31", "guest's_Bader_charge_e": 1.36, "cell's_moment_μB": 1.0, "guest's_Hirshfeld_moment_μB": 0.74, "highest_filled_level": {"over_the_film's_valence_edge_eV": -0.8, "share_on_the_guest": 0.64}, "lowest_empty_level": {"over_the_film's_valence_edge_eV": 0.94, "share_on_the_guest": 0.66}, "atoms_within_3.6_Å_of_the_guest_xyz": "O 0.36 -1.40 -1.68; O 0.95 1.01 1.82; N 2.26 0.37 -0.25; O -1.42 1.98 1.80; Si 2.56 0.92 1.45; Si -0.86 -1.13 -2.81; O 0.78 -3.07 0.17; N -2.34 -1.21 -1.88; Si 2.36 1.95 -1.21; Si -0.01 2.17 2.54; Si 1.28 -2.80 -1.33; O -0.43 -2.28 2.46; O 1.54 3.13 -0.43; O 1.69 1.64 -2.62; N -0.62 0.44 -3.46"}, "cell 2": {"from_its_crystal_eV": 4.57, "charge_correction_in_that_eV": 1.18, "film's_bonds_changed": {"broken": {"Si–C": 1}, "made": {"Si–O": 1}}, "neighbours_Å": "C 2.27, N 2.30", "guest's_Bader_charge_e": 1.07, "cell's_moment_μB": 1.0, "guest's_Hirshfeld_moment_μB": 0.7, "highest_filled_level": {"over_the_film's_valence_edge_eV": -0.6, "share_on_the_guest": 0.59}, "lowest_empty_level": {"over_the_film's_valence_edge_eV": 1.04, "share_on_the_guest": 0.58}, "atoms_within_3.6_Å_of_the_guest_xyz": "C 1.69 0.07 -1.51; N 0.29 -2.13 -0.80; H -2.15 0.98 1.50; O 1.17 2.50 -0.58; Si 2.09 -1.66 -0.94; O -0.13 -0.51 2.84; O -0.78 -0.55 -2.75; Si 0.50 0.43 -2.85; H -1.54 2.53 -0.39; O 2.68 -1.47 0.55; Si 2.54 1.67 -1.06; Si -0.46 -2.12 -2.45; H -1.18 2.42 1.88; O -0.53 -2.86 1.70; C -1.88 1.69 2.30; O -0.01 1.95 -2.83; H 2.02 0.28 2.83; Si -0.08 -3.51 0.29"}, "cell 3": {"from_its_crystal_eV": 4.71, "charge_correction_in_that_eV": 1.24, "film's_bonds_changed": {"broken": {"Si–C": 1}}, "neighbours_Å": "C 2.09, O 2.15, Si 2.90", "guest's_Bader_charge_e": 1.2, "cell's_moment_μB": 1.0, "guest's_Hirshfeld_moment_μB": 0.52, "lowest_empty_level": {"over_the_film's_valence_edge_eV": -0.74, "share_on_the_guest": 0.47}, "atoms_within_3.6_Å_of_the_guest_xyz": "C 1.27 1.06 1.28; O -1.35 1.63 -0.40; H 1.90 1.67 0.62; H 1.90 0.31 1.76; Si 2.23 -0.26 -1.83; Si -2.73 0.95 -1.13; O -3.12 -0.10 0.03; Si 0.41 2.16 2.50; O -1.12 2.44 2.05; O 3.33 -0.34 -0.66; O -1.75 -1.87 2.38; O 1.79 -1.55 -2.61"}}}, "+3": {"mean_from_its_crystal_eV": {"r²SCAN": 7.46, "r²SCAN+rVV10": 7.18, "PBEsol": 7.0}, "mean_from_the_free_atom_eV": {"r²SCAN": 4.92, "r²SCAN+rVV10": 4.39, "PBEsol": 3.9, "HSE06": 4.49, "DD-PBE0": 4.31}, "r²SCAN_lowest_sites": {"cell 1": {"from_its_crystal_eV": 7.69, "charge_correction_in_that_eV": 2.5, "film's_bonds_changed": {"broken": {"Si–C": 1}, "made": {"Si–O": 1}}, "neighbours_Å": "C 2.11, O 2.25, N 2.38, N 2.47", "guest's_Bader_charge_e": 1.59, "cell's_moment_μB": 0, "lowest_empty_level": {"over_the_film's_valence_edge_eV": 1.24, "share_on_the_guest": 0.53}, "atoms_within_3.6_Å_of_the_guest_xyz": "C 1.90 -0.56 0.73; O 0.11 2.18 0.56; N 0.50 1.42 -1.85; N -0.48 0.59 2.35; H 2.59 -0.79 -0.09; H 2.34 0.21 1.36; H 1.35 1.19 -2.35; O -2.02 1.60 -1.52; Si -1.13 2.17 1.72; Si 1.44 -2.22 1.51; Si 0.67 2.88 -0.84; O 0.96 -3.05 0.13; Si -1.32 -0.89 2.92; Si -1.04 1.50 -2.85; O -2.51 -1.44 1.99; C 0.07 -2.17 2.86"}, "cell 2": {"from_its_crystal_eV": 7.37, "charge_correction_in_that_eV": 2.72, "film's_bonds_changed": {"broken": {"Si–C": 1}, "made": {"Si–O": 1}}, "neighbours_Å": "N 2.16, C 2.25, O 2.33", "guest's_Bader_charge_e": 1.61, "cell's_moment_μB": 0, "lowest_empty_level": {"over_the_film's_valence_edge_eV": -0.4, "share_on_the_guest": 0.55}, "atoms_within_3.6_Å_of_the_guest_xyz": "N 0.53 -2.02 -0.53; C 1.89 0.24 -1.19; O -0.51 -0.36 -2.24; Si 0.79 0.62 -2.63; H -1.93 1.22 1.68; O 0.05 -0.34 2.83; Si 2.35 -1.49 -0.65; Si -0.21 -2.02 -2.20; H -1.32 2.71 -0.13; O 1.38 2.69 -0.32; O 2.83 -1.26 0.86; O 0.21 2.10 -2.55; Si 2.75 1.88 -0.77; O -0.28 -2.79 1.97; Si 0.15 -3.43 0.55; H -0.94 2.64 2.07; C -1.64 1.90 2.49"}, "cell 3": {"from_its_crystal_eV": 7.33, "charge_correction_in_that_eV": 2.74, "film's_bonds_changed": {"broken": {"Si–O": 1, "Si–C": 1}, "made": {"Si–O": 1}}, "neighbours_Å": "O 1.98, C 2.15, N 2.57", "guest's_Bader_charge_e": 1.71, "cell's_moment_μB": 0, "lowest_empty_level": {"over_the_film's_valence_edge_eV": 0.47, "share_on_the_guest": 0.49}, "atoms_within_3.6_Å_of_the_guest_xyz": "O -1.49 -1.17 -0.59; C 0.55 -1.26 1.65; N 1.73 -1.10 -1.56; O 2.55 0.98 -0.01; H 0.17 -2.28 1.51; H 1.61 -1.27 1.86; O -1.83 -0.13 2.14; Si -0.39 -0.38 3.00; O 0.10 1.18 2.97; Si 3.17 0.00 -1.18; Si -3.04 -1.47 -0.31; O 0.82 0.67 -3.22; Si 1.91 -2.66 -0.98"}}}}, "run_times": ["the guest's starting places, by geometry alone, 3 runs: 11 to 19 s each on 4 vCPUs (AMD EPYC 9755).", "relaxations with a learned potential, and not DFT, 30 runs (123 atoms): 3 to 22 s each on one shared H100.", "relaxations at each charge, in r²SCAN at the searches' cutoff, in our DFT code, 3 runs (123 atoms): 167 to 199 s each on one H100.", "relaxations at each charge, in r²SCAN at the searches' cutoff, in our DFT code, 5 runs (123 atoms): 113 to 282 s each on 4 vCPUs (AMD EPYC 9755).", "single points in r²SCAN, then r²SCAN+rVV10, then PBEsol, with the search for lower states, in our DFT code, 18 runs (122 to 123 atoms): 45 to 507 s each on 8 vCPUs (AMD EPYC, AMD EPYC 9755).", "single points in HSE06, then DD-PBE0, with the search for lower states, in our DFT code, 3 runs (122 atoms): 16 to 19 s each on one H200.", "relaxations of the film with the guest taken out, in r²SCAN at the searches' cutoff, in our DFT code, 3 runs (122 atoms): 361 to 520 s each on 4 vCPUs (AMD EPYC 9755).", "single points in r²SCAN, with the search for lower states, in our DFT code, 3 runs (122 atoms): 58 to 113 s each on 8 vCPUs (AMD EPYC 9755).", "single points in HSE06, then DD-PBE0, with the search for lower states, in our DFT code, 15 runs (123 atoms): 18 to 44 s each on one H100.", "the free atom in r²SCAN, in our DFT code (1 atoms): 38 s on 8 vCPUs (AMD EPYC).", "the free atom in r²SCAN+rVV10, in our DFT code (1 atoms): 64 s on 8 vCPUs (AMD EPYC).", "the free atom in PBEsol, in our DFT code (1 atoms): 25 s on 8 vCPUs (AMD EPYC).", "the free atom in HSE06, in our DFT code (1 atoms): 30 s on 8 vCPUs (AMD EPYC).", "the free atom in DD-PBE0, in our DFT code (1 atoms): 83 s on 8 vCPUs (Intel Xeon).", "the guest's own crystal, relaxed in r²SCAN, in our DFT code (2 atoms): 23 s on 8 vCPUs (AMD EPYC).", "the guest's own crystal, relaxed in r²SCAN+rVV10, in our DFT code (2 atoms): 21 s on 8 vCPUs (AMD EPYC).", "the guest's own crystal, relaxed in PBEsol, in our DFT code (2 atoms): 15 s on 8 vCPUs (AMD EPYC)."]}